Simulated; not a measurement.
{"formula": "PTeS3", "space_group": "P2_1/c", "property": "spin–orbit splittings at the band edges", "method": {"name": "r²SCAN with spin–orbit coupling", "program": "dft", "known_error": "In our tests on 11 semiconductors with no atom heavier than tellurium, r²SCAN's split-off energies were typically 5% under the measured ones (in Carrier and Wei, arXiv:cond-mat/0403409), while its gaps are usually too narrow, and its spin splittings have had only one test against measurement (Sakano et al., arXiv:1205.3005)."}, "notes": ["The bands, and so the gap, were made self-consistent with spin–orbit coupling, with no atom moved.", "The crystal has an inversion, which with time reversal keeps every level twofold, so no band's spins are split.", "Coordinates of k are in the reciprocal axes of the conventional cell.", "The remaining notes are on the crystal's structure and ground state.", "Without spin–orbit coupling, a narrow gap in r²SCAN+rVV10 of a compound of Sb, Te, Hg or Tl can be too wide as well as too narrow."], "caution": "The crystal's structure or ground state is in some doubt; see the notes after the results.", "structure": {"cell": {"a": 6.258, "b": 9.948, "c": 10.019, "beta": 121.78}, "sites": [["P", "4e", 0.0583, 0.0852, 0.4537], ["Te", "4e", 0.2136, 0.1394, 0.178], ["S", "4e", 0.0749, 0.512, 0.2726], ["S", "4e", 0.1466, 0.7513, 0.053], ["S", "4e", 0.4213, 0.1214, 0.5919]], "relaxed_in": "r²SCAN+rVV10", "starting_structure": "a calculated one from the Alexandria database"}, "values": {"r²SCAN_gap_without_the_coupling_eV": 1.17, "r²SCAN_gap_with_the_coupling_eV": 1.21, "valence_top_at": "near k = (0.42, 0, 0.08)", "conduction_bottom_at": "near k = (0.06, 0, −0.04)", "valence_spin_splitting_meV": 0, "valence_spin_splitting_coefficient_α_eV_Å": 0, "conduction_spin_splitting_meV": 0, "conduction_spin_splitting_coefficient_α_eV_Å": 0}, "ground_state": {"method": "r²SCAN+rVV10", "program": "dft", "energy_above_hull_meV_per_atom": 65, "magnetic_order": "none"}, "notes_on_the_results": {"notes": ["Without the coupling, neither edge is a threefold level that lies clear of the other bands, so no split-off energy is given.", "The remaining notes are on the crystal's structure and ground state.", "The crystal's relaxation moved far from the starting structure."]}, "run_times": {"this_property": ["r²SCAN single point (20 atoms, 20 k-points): 11 s on 4 vCPUs (AMD EPYC).", "r²SCAN single point (20 atoms, 72 k-points): 9 s on 16 vCPUs (AMD EPYC).", "r²SCAN single point with band energies, 3 runs (20 atoms, 20 k-points): from 8 s (bands at 21 k-points) to 16 s (bands at 56 k-points) on 16 vCPUs (AMD EPYC), summing to 33 s.", "r²SCAN+SOC single point with band energies (20 atoms, 20 k-points, with a search for the band edges over many further k-points): 22 s on 16 vCPUs (AMD EPYC).", "Together these used 18 vCPU-minutes."]}}